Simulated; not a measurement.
{"formula": "V12PtAl3", "space_group": "Pmmm", "property": "electric field gradients and quadrupole couplings", "method": {"name": "r²SCAN", "program": "dft", "known_error": "These runs use the DFT code's usual PAW data, as the ground state did."}, "notes": ["The gradients are for atoms at rest. Vzz is the tensor's principal value of largest size. A coupling is the size of eQVzz/h, for the isotope's tabulated quadrupole moment Q (Stone, IAEA, INDC(NDS)-0833, 2021). A site's number counts its element's sites in the structure's order.", "Spin–orbit coupling is left out, which can move the gradients at and beside Pt. In our tests it moved some heavy elements' by next to nothing, and Bi's in Bi₂Se₃ by over half.", "We haven't compared a gradient at Pt with measurement, so the known error doesn't cover it.", "The gradients are those of the magnetic state, whose order, uneven filling of the orbitals or slight distortion can give a site a gradient or an asymmetry that the structure's symmetry forbids. Where it makes a site's atoms differ, the largest is given. An NQR line leaves out the hyperfine field of that order, which would split it.", "The remaining notes are on the crystal's structure and ground state.", "r²SCAN can give a metal moments that are too large, or that the real one lacks, and can choose the wrong order."], "caution": "Some of these results are doubtful; see the notes after them.", "values": {"sites": {"V1": {"Vzz_1e21_V_per_m2": -1.51, "asymmetry": 0.09, "isotope": "51V", "quadrupole_coupling_size_MHz": 1.9, "highest_NQR_line_MHz": 0.406}, "V2": {"Vzz_1e21_V_per_m2": 4.87, "asymmetry": 0.09, "isotope": "51V", "quadrupole_coupling_size_MHz": 6.12, "highest_NQR_line_MHz": 1.31}, "V3": {"Vzz_1e21_V_per_m2": 2.74, "asymmetry": 0.61, "isotope": "51V", "quadrupole_coupling_size_MHz": 3.44, "highest_NQR_line_MHz": 0.71}, "V4": {"Vzz_1e21_V_per_m2": -1.19, "asymmetry": 0.9, "isotope": "51V", "quadrupole_coupling_size_MHz": 1.5, "highest_NQR_line_MHz": 0.293}, "V5": {"Vzz_1e21_V_per_m2": 2.71, "asymmetry": 0.15, "isotope": "51V", "quadrupole_coupling_size_MHz": 3.4, "highest_NQR_line_MHz": 0.727}, "Pt": {"Vzz_1e21_V_per_m2": -0.98, "asymmetry": 0.51, "Vzz_axis": "along c"}, "Al1": {"Vzz_1e21_V_per_m2": 0.22, "asymmetry": 0.7, "isotope": "27Al", "quadrupole_coupling_size_MHz": 0.782, "highest_NQR_line_MHz": 0.217}, "Al2": {"Vzz_1e21_V_per_m2": -0.1, "asymmetry": 0.94, "isotope": "27Al", "quadrupole_coupling_size_MHz": 0.349, "highest_NQR_line_MHz": 0.093}}}, "structure": {"cell": {"a": 4.787, "b": 4.764, "c": 9.615}, "sites": [["V", "2m", 0, 0.2493, 0], ["V", "2n", 0, 0.2471, 0.5], ["V", "2s", 0.5, 0, 0.1203], ["V", "2s", 0.5, 0, 0.3673], ["V", "4x", 0.2551, 0.5, 0.2499], ["Pt", "1f", 0.5, 0.5, 0], ["Al", "1h", 0.5, 0.5, 0.5], ["Al", "2q", 0, 0, 0.2506]], "relaxed_in": "r²SCAN", "starting_structure": "a calculated one from the Alexandria database"}, "ground_state": {"method": "r²SCAN", "program": "dft", "energy_above_hull_meV_per_atom": 65, "magnetic_order": "antiferromagnetic"}, "notes_on_the_results": {"notes": ["By Löwdin's projections in the DFT code, Pt's d orbitals hold 8.76 electrons, and dxy + dx²−y² − (dxz + dyz)/2 − dz² is −0.01, with z along the axis of Vzz. These counts move charge from anions to cations, so they compare only between sites with like neighbours, and to about 0.03 electron. A positive imbalance makes Vzz more positive, but uneven p orbitals, which aren't counted, often outweigh it.", "The gradient at Pt is what is left of large parts that cancel.", "At V1, V2, V3, V4, V5, Al1 and Al2, a coarser mesh of k-points may change the gradient by up to a quarter, or by 0.04 × 10²¹ V/m² where it is small.", "Where the asymmetry is near 1, Vzz's sign and axis say little."]}, "run_times": {"this_property": ["r²SCAN single point with electric field gradients (16 atoms, 900 k-points, spin-polarised): 3.1 min on 16 vCPUs (Intel Xeon).", "r²SCAN single point with electric field gradients on a coarser k-mesh as a check (16 atoms, 432 k-points, spin-polarised): 9.7 min on 4 vCPUs (Intel Xeon).", "r²SCAN single point (16 atoms, 432 k-points, spin-polarised): 2.8 min on 16 vCPUs (AMD EPYC).", "Together these used 2.2 vCPU-hours."]}}